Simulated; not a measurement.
{"formula": "TaPd6Cu5", "space_group": "Cmmm", "property": "optical response and colour of a metal", "method": {"name": "r²SCAN", "program": "dft", "known_error": "In our tests on 21 metals, its reflectance near 633 nm missed the measured one by 4 percentage points in the median, but by 19 to 28 in copper, TiN and AuAl₂, and in an earlier test by 38 in VN."}, "notes": ["The spectrum is that of independent particles, without local fields or spin–orbit coupling. The free electrons' damping isn't calculated, but taken as 0.1 eV. The transitions between bands are smeared by 0.1 eV, and their lifetimes, which would smooth peaks and dips, are left out.", "A reflectance is a flat surface's at normal incidence, and the colour is that of its mirror reflection in daylight. They and ε are means over polarisations. The film is free-standing and has that mean ε, and the sunlight is AM1.5G. The sphere is far smaller than the wavelength, and a value for a range is a mean over photon energy.", "r²SCAN puts the filled d bands of Cu too high, so any transitions from them begin too low, in a true metal by some tenths of an eV.", "The lowest plasmon is taken as the first energy at which ε₁ rises through zero with an ε₂ under 2, or under 5 if that zero is sharp."], "values": {"unscreened_plasma_energy_of_free_electrons_eV": 4.26, "least_unscreened_plasma_energy_over_polarisations_eV": 3.31, "polarisation_of_plasmon_and_onset": "along c", "lowest_plasmon_eV": null, "interband_onset_eV": null, "reflectance_percent": {"450 nm": 64, "550 nm": 62, "633 nm": 61, "650 nm": 62}, "permittivity_at_633_nm": {"ε1": -3.2, "ε2": 29}, "interband_ε2": {"0.5 eV": 52, "0.75 eV": 36, "1 eV": 29, "1.25 eV": 39, "1.5 eV": 41, "2 eV": 28, "3 eV": 13, "5 eV": 5.9}, "plasmonic_quality_−ε1/ε2_at_633_nm": 0.11, "colour_CIELAB": {"L*": 83, "a*": -1, "b*": -1, "C*": 2}, "sunlight_absorbed_by_an_opaque_piece_percent": 37, "daylight_through_a_10_nm_film_percent": 15, "width_of_hyperbolic_range_eV": 0.0, "absorption_of_a_small_sphere_in_water_um2_per_um3": {"400 to 700 nm": 12, "700 to 1350 nm": 3.5}, "mean_interband_ε2_from_800_to_2500_nm": 38}, "structure": {"cell": {"a": 3.971, "b": 11.839, "c": 7.003}, "sites": [["Ta", "2a", 0, 0, 0], ["Pd", "4l", 0, 0.5, 0.25], ["Pd", "8n", 0, 0.1666, 0.2518], ["Cu", "2d", 0, 0, 0.5], ["Cu", "4i", 0, 0.3312, 0], ["Cu", "4j", 0, 0.3352, 0.5]], "relaxed_in": "r²SCAN", "starting_structure": "a calculated one from the Alexandria database"}, "ground_state": {"method": "r²SCAN", "program": "dft", "energy_above_hull_meV_per_atom": 4, "magnetic_order": "none"}, "notes_on_the_results": {"notes": ["The free electrons' plasma energy is 4.26 eV (4.6 along a, 3.3 along b and 4.8 along c). The plasmon is given for light polarised along c, where the crystal conducts best. That polarisation's ε₁ first rises through zero at 0.97 eV, but with an ε₂ of 34 that is too damped to count as a plasmon. That polarisation has no plasmon up to 24 eV.", "Up to 8 eV, the mean ε₂ of the transitions between bands has a local peak of 43 at 1.4 eV. For light polarised along c, the ε₂ of the transitions between bands is already over 1 at 0.3 eV, the lowest energy that is looked at, so no onset is given.", "At 633 nm, depending on the polarisation, it reflects 62% along a, 64% along b and 58% along c, a contrast of 6 points.", "The absorption of a small sphere of it in water has no strong, clear peak between 0.5 and 5 eV, but rises to 89 μm² per μm³ by 5 eV. The sphere's plasmon needs ε₁ near −3.5 and a small ε₂.", "From 0.53 eV to 0.97 eV, ε₁ is negative for one polarisation and positive for another, and that is the widest of several such stretches. But to count as hyperbolic it has to be larger in size than ε₂ in both, and no such range is 0.05 eV wide. Within that stretch it comes nearest at 0.89 eV, where ε is 3.8 + 21i along a, 2.0 + 45i along b and −6.8 + 34i along c."]}, "run_times": {"this_property": ["r²SCAN single point with independent-particle optics (12 atoms, 384 k-points, 197 bands, k·p interpolation between the k-points): 4.6 min on 4 vCPUs (AMD EPYC)."]}}